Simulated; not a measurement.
{"film": "amorphous In–Zn oxide (In:Zn = 1:2)", "defect": "two H in an oxygen vacancy", "method": "Plane-wave PAW DFT in VASP 6.6.1, with the potentials In_d, Ga_d_GW, Zn, O and H, at 450 eV, in a periodic amorphous cell of about 72 metal atoms, made self-consistent at the one k-point (¼, ¼, ¼). Each run begins with a rough one in PBEsol, which in a charged cell gives a BRMIX warning, as it starts from neutral atoms. Every run is a single point at a structure that r²SCAN relaxed in our DFT code, in a cell that a learned potential had quenched. A defect's structure is a minimum from a search about one site. It needn't be the lowest there, nor its charge the stable one. The cell has one defect for about 100 O, and a uniform background cancels any charge. Its O are matched to the perfect film's by the least movement, which also names any vacant site, and a distance from the defect is from the nearest of that site and its H. r²SCAN and LAK are meta-GGAs, and HSE06 is a screened hybrid. A shift is a core electron's binding energy, as XPS sees it, less its element's mean in the perfect cell. An initial-state shift has no hole, and is that of the depth of r²SCAN's 1s level, for the metals too. A shift with the hole comes from the cost in total energy of taking an electron from one atom's O 1s, In 3d, Ga 2p or Zn 2p shell and out of the cell, while the valence electrons relax, without spin, and the atoms and the other core electrons are held. That cost less the 1s level's depth is set against its mean over eight O, or two atoms of that metal, drawn at random from the perfect cell, and the difference is added to the initial-state shift. A defect's cell is aligned with the perfect one on the levels of the half of the atoms that lie furthest from the defect. The atoms described are any hydroxyl's O, the nearest metal to any H on metal and, where electrons are trapped, the nearby metal or pair of metals whose spheres gain most s electrons in r²SCAN. Beside an H, those must also match the metals that hold the electrons in our DFT code. If that leaves no O or no metal, the most changed one is added, which is that within 4 Å whose 1s level the defect moves most, up or down. In, Ga and Zn count as bonded to O within 2.65, 2.35 and 2.5 Å, and to H within 2.45, 2.2 and 2.25, and H to O within 1.3.", "film's_making": "The film is modelled by 7 cubic, periodic and stoichiometric cells of 156 atoms, with no surface and no hydrogen of their own. A learned potential cooled each from a melt, at 10 K/ps from 1,900 to 700 K, at no pressure. 1 more of this film's cells was dropped for beginning to crystallise. r²SCAN relaxed the cells to zero pressure, though a cube keeps a shear stress of about 1 GPa, and aged them: it put a vacancy (neutral, and +2) or a proton at each O, or a hydride beside each metal atom, relaxed, undid that and relaxed again, and kept any form that was over 0.04 eV lower with no O–O or metal–metal bond. A wider search can still find lower ones. A sputtered or ALD film isn't made so, and its structure may differ.", "known_errors": "An initial-state shift can have the wrong sign beside a defect: in our first 450 or so defects, r²SCAN's hole added 0.4 to 1.0 eV at a hydroxyl, and took 0.3 to 1.0 eV from a metal with trapped electrons, 0.2 ± 0.1 from a hydride's metal and 0.1 ± 0.2 from an O beside a vacancy. Beside a charged defect that was alone, with no free carriers, the shifts would be roughly 0.2 eV higher for each positive charge and lower for each negative one, which can be 100% of them, and that isn't added. The few drawn atoms leave the zero of the shifts with a hole unsure by about 0.04 eV, or 8% of a shift of 0.5 eV. In five defects' cells, a cutoff of 600 eV or four k-points moved r²SCAN's shifts by at most 0.01 eV, or 2% of their mean size. Between gases, such shifts were within about 5% of those of PySCF with all electrons, though each metal had only two or three gases. No larger cell was tried, and no second code has repeated a film.", "lab_check": "Against hydroxyls' measured O 1s shifts in eight crystalline hydroxides and oxyhydroxides, r²SCAN's were 14% (0.16 eV) off on average, mostly too small, which passes our bar of 25%. LAK's and HSE06's were 12% off. In amorphous InGaZnO₄, ZnGa₂O₄ and ZnAl₂O₄, seven separations of O 1s from a metal's line, less the same in that metal's own oxide, were 92% (0.23 eV) off in r²SCAN, which misses that bar, though the sources themselves scatter by 0.1 to 0.3 eV. The shifts of metal–metal bonds in GaSe and InSe had the right sign and were 33% too small, but are too few for a test. No shift at a vacancy or a hydride was checked.", "series": "XPS shifts: pairs of H in oxygen vacancies in amorphous In–Zn oxide (In:Zn = 1:2)", "cell": {"name": "cell 6, site 146", "atoms_with_no_defect": "In24 Zn48 O84", "side_Å": 12.61, "film's_density_g/cm³": 6.17}, "charge": "0", "hydrogen_is": "two H on metals", "metals_about_the_vacant_site_in_the_perfect_film": "In2Zn2", "atoms_within_4_Å_of_the_defect_or_described_below,_by_their_numbers_in_this_cell,_xyz_in_Å": "the vacant site: -0.74 -1.22 -1.22; H 155: 0.00 0.00 0.00; H 156: -0.40 -1.18 -2.06; Zn 60: -1.86 -0.84 -2.68; In 14: 0.43 -0.36 1.75; In 19: 0.63 0.65 -1.79; Zn 71: -0.53 -3.39 -3.33; Zn 31: 0.03 -3.42 0.01; O 128: -3.22 -0.36 -1.31; O 143: 1.33 2.23 -0.53; O 111: -1.77 -0.47 2.00; O 86: 1.16 0.24 -3.79; In 4: -2.90 -1.40 0.48; O 75: 2.52 -0.36 -1.07; O 136: 1.07 -2.25 1.22; O 115: -2.34 -2.71 -3.44; O 93: -1.17 1.77 -1.91; O 92: -1.98 -3.26 0.56; O 134: 0.09 1.73 2.46; Zn 45: 2.79 1.19 0.23; O 138: 1.43 -3.12 -3.62; O 103: -0.47 -4.31 -1.62; O 81: -2.20 -0.24 -4.50; In 9: 0.01 3.08 0.80; Zn 55: 2.59 -1.95 -0.03; O 87: 2.54 0.40 1.98; Zn 24: 2.28 -1.35 -4.05; O 73: -2.05 2.62 0.82; In 15: -3.12 1.90 -0.97; In 5: -2.01 1.54 2.84; Zn 44: -2.22 -2.12 -5.32", "atoms": [{"line": "O 1s of atom 143", "is": "the most changed O within 4 Å", "neighbours_(and_how_many_O_each_metal_has)": "Zn at 1.95 Å (4 O), In at 2.06 Å (5 O), In at 2.13 Å (4 O)", "from_the_defect_Å": 2.65, "in_the_perfect_film": "Zn at 1.99 Å (4 O), In at 2.10 Å (5 O), In at 2.10 Å (5 O), In at 2.27 Å (6 O)", "moved_from_there_Å": 1.25, "initial-state_shift_in_r²SCAN_eV": -0.6, "of_which_the_change_from_the_perfect_film_eV": -0.6, "shift_with_the_hole_eV": {"r²SCAN": -0.66, "LAK": -0.68, "HSE06": -0.67}}, {"line": "In 3d of atom 14", "is": "the nearest metal to an H on metal", "neighbours": "O at 2.06, 2.19, 2.22, 2.24 and 2.25 Å; H at 1.84 Å; nearest metal In at 3.02 Å", "from_the_defect_Å": 1.84, "in_the_perfect_film": "O at 2.05, 2.16, 2.21, 2.22, 2.25 and 2.27 Å; nearest metal In at 3.00 Å", "moved_from_there_Å": 0.18, "initial-state_shift_in_r²SCAN_eV": -0.3, "of_which_the_change_from_the_perfect_film_eV": -0.03, "shift_with_the_hole_eV": {"r²SCAN": -0.43, "LAK": -0.44, "HSE06": -0.47}}, {"line": "Zn 2p of atom 60", "is": "the nearest metal to an H on metal", "neighbours": "O at 1.95, 1.99 and 2.07 Å; H at 1.62 Å; nearest metal Zn at 2.95 Å", "from_the_defect_Å": 1.62, "in_the_perfect_film": "O at 1.94, 1.95, 1.99 and 2.02 Å; nearest metal Zn at 2.94 Å", "moved_from_there_Å": 0.2, "initial-state_shift_in_r²SCAN_eV": 0.49, "of_which_the_change_from_the_perfect_film_eV": 0.38, "shift_with_the_hole_eV": {"r²SCAN": 0.18, "LAK": 0.15, "HSE06": 0.16}}], "other_atoms_within_4_Å": {"columns": "the atom (and its neighbours), its distance from the defect in Å, its initial-state shift in r²SCAN, and the change in that from the perfect film, in eV", "rows": ["In 19 (4 O and 2 H, was 5 O) 2.00 -0.06 0.06", "Zn 71 (4 O) 2.55 0.02 0.02", "Zn 31 (5 O, was 4 O) 2.63 0.06 0.29", "O 128 (In2Zn2) 2.63 0.61 0.29", "O 111 (In3Zn, was In3) 2.71 -0.17 -0.02", "O 86 (InZn2) 2.73 -0.25 -0.24", "In 4 (4 O, was 5 O) 2.75 0.35 0.22", "O 75 (InZn3) 2.76 0.07 0.01", "O 136 (InZn3) 2.78 0.00 0.02", "O 115 (Zn4) 2.83 0.13 -0.13", "O 93 (In3) 2.86 -0.51 -0.03", "O 92 (InZn3) 2.98 0.13 0.29", "O 134 (In4) 3.01 0.28 0.19", "Zn 45 (4 O) 3.04 0.00 -0.16", "O 138 (InZn3) 3.09 0.27 0.02", "O 103 (InZn3) 3.12 -0.18 0.17", "O 81 (InZn3) 3.18 -0.09 -0.10", "In 9 (5 O) 3.18 0.02 -0.07", "Zn 55 (4 O) 3.24 0.02 0.03", "O 87 (In2Zn2) 3.24 -0.20 0.10", "Zn 24 (4 O) 3.34 -0.07 -0.05", "O 73 (In4) 3.43 -0.07 0.02", "In 15 (6 O) 3.78 0.02 0.05", "In 5 (6 O) 3.81 -0.23 0.09", "Zn 44 (4 O) 3.85 -0.12 -0.06"]}, "initial-state_shifts_in_r²SCAN_of_the_cell's_83_O": {"mean_change_from_the_perfect_film_of_the_15_within_4_Å_eV": 0.0, "greatest_eV": {"here": 0.63, "at_the_same_sites_in_the_perfect_film": 0.61}, "number_over_+0.8_eV": {"here": 0, "at_the_same_sites_in_the_perfect_film": 0}}, "mean_seconds_for_one_hole_on_16_vCPUs,_with_the_last_two_starting_from_r²SCAN's_orbitals": {"the start in PBEsol": 207, "r²SCAN": 374, "LAK": 493, "HSE06": 1889}, "run_times": ["r²SCAN ground state, with core levels and field gradients, in VASP, 2 runs (156 to 157 atoms): 397 to 526 s each on 16 vCPUs (AMD EPYC).", "single points with a core hole in r²SCAN, then LAK, then HSE06, in VASP, 3 runs (157 atoms): 2,619 to 3,518 s each on 16 vCPUs (AMD EPYC, Intel Xeon).", "LAK ground state, with core levels and field gradients, in VASP (157 atoms): 672 s on 16 vCPUs (Intel Xeon).", "HSE06 ground state, with core levels and field gradients, in VASP (157 atoms): 2,510 s on 16 vCPUs (AMD EPYC)."]}